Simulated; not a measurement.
{"formula": "HfPdSn", "space_group": "F-43m", "property": "relaxed structure and ground state", "method": {"name": "RPBE", "program": "dft", "in_general": "The crystal is relaxed with density functional theory in a plane-wave PAW code, using RPBE, a GGA functional, with spin. DFT starts from a learned potential's guess (PET-MAD or PET-OMat) where that lies near the starting structure, and from the starting structure too where the guess goes far. A few collinear magnetic orders are tried wherever a moment survives, and the relaxation keeps the starting symmetry unless such an order lowers it. All this is at 0 K, for perfectly ordered crystals, without zero-point energy, spin–orbit coupling, a Hubbard U or long-range dispersion forces."}, "values": {"volume_Å3_per_atom": 21.98, "density_g_per_cm3": 10.17, "formation_energy_eV_per_atom": -0.667, "band_gap_eV": 0.37, "least_direct_gap_eV": 1.28, "magnetic_order": "none"}, "structure": {"cell": {"a": 6.413}, "sites": [["Hf", "4a", 0, 0, 0], ["Pd", "4c", 0.25, 0.25, 0.25], ["Sn", "4b", 0.5, 0.5, 0.5]], "relaxed_in": "RPBE", "starting_structure": "a measured one from the Crystallography Open Database", "before_relaxation": {"space_group": "F-43m", "cell": {"a": 6.299}, "sites": [["Hf", "4a", 0, 0, 0], ["Pd", "4c", 0.25, 0.25, 0.25], ["Sn", "4b", 0.5, 0.5, 0.5]]}}, "measured": ["Measured at an unlisted temperature: a = 6.299 Å (Marazza et al., Journal of the Less-Common Metals 39, 341, 1975; COD 1527754). The relaxed volume is 5.5% larger."], "notes_on_the_results": {"notes": ["Relaxed HfPdSn: space group F-43m, 3 atoms in the primitive cell, 21.98 Å³ per atom, 10.17 g/cm³", "Neighbours: Hf has 4 Pd at 2.78 Å and 6 Sn at 3.21 Å. Pd has 4 Hf at 2.78 Å and 4 Sn at 2.78 Å. Sn has 4 Pd at 2.78 Å and 6 Hf at 3.21 Å.", "Formation energy: −0.667 eV per atom, from hcp Hf (space group P6_3/mmc), fcc Pd (space group Fm-3m, ferromagnetic in RPBE, unlike the real metal) and grey Sn (space group Fd-3m).", "Magnetism: no moments survive from a start with parallel spins.", "Band gap (RPBE): 0.37 eV, indirect, from Γ to X. The least direct gap is 1.28 eV, at X."]}, "run_times": {"this_calculation": ["RPBE single point, 4 runs (3 atoms): from 2 s (6×6×6 k-mesh, light settings) to 3 s (6×6×6 k-mesh, spin-polarised, light settings) on 4 vCPUs (AMD EPYC), summing to 11 s.", "RPBE relaxation (3 atoms, 7×7×7 k-mesh, 4 steps): 3 s on 4 vCPUs (AMD EPYC).", "RPBE single point with band energies, 2 runs (3 atoms, 7×7×7 k-mesh): 3 s (bands at 5 k-points) and 4 s (bands at 72 k-points) on 4 vCPUs (AMD EPYC).", "Together these used 84 vCPU-seconds."]}}